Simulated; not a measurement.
{"formula": "Pd9GaSn2", "space_group": "P4/mmm", "property": "orbital make-up of the electronic states", "method": {"name": "r²SCAN, with Löwdin's projections of the states", "program": "our DFT code", "known_error": "In our tests on 61 crystals, our DFT code and VASP agreed within 0.05 eV on a centre and 1 point on a share nine times in ten, but another choice of orbitals often changes a share by 10 to 60% of itself, and typically moves a centre by 0.1 eV, or by 0.3 for an early metal's d and 0.7 for a metal's p."}, "notes": ["Our DFT code projects the states on free atoms' orbitals, made orthogonal by Löwdin's method, and our own script averages over energy, so counts and shares are approximate.", "A shell's centre is the mean energy of the middle 80% of its filled states, over all its element's atoms, and its marks are the means around their 10% and 90% points. Its count includes its share of the bonds, so a formally empty shell has one too.", "Energies are from the Fermi level, and states are counted down to −12 eV, or −17 for Ga 4s, Ga 4p, Sn 5s and Sn 5p. A shell may have gaps between its marks, so its centre is a mean and needn't be a level. Weight in a distant band can pull a mark far out, and the centre too.", "Densities of states are of both spins, and are converged to about 5%, except beside narrow peaks and in dips. Those at the Fermi level are averaged over about 0.1 eV, so beside a steep edge they take in its tail.", "The rest of the states lies in shells that aren't named, such as most elements' outer s, or in no orbital, as between the atoms. Most metals' empty p shells aren't projected on, so their neighbours' counts and shares take in part of that weight.", "These states are calculated without spin–orbit coupling, which would split Sn 5p."], "values": {"filled_shells": {"Pd 4d": {"electrons_per_atom": 9.3, "centre_eV": -2.65, "lower_mark_eV": -4.6, "upper_mark_eV": -0.8}, "Ga 4s": {"electrons_per_atom": 1.2, "centre_eV": -6.23, "lower_mark_eV": -8.1, "upper_mark_eV": -0.5}, "Ga 4p": {"electrons_per_atom": 1.9, "centre_eV": -3.76, "lower_mark_eV": -5.7, "upper_mark_eV": -1.3}, "Sn 5s": {"electrons_per_atom": 1.4, "centre_eV": -7.51, "lower_mark_eV": -9.4, "upper_mark_eV": -0.7}, "Sn 5p": {"electrons_per_atom": 2.4, "centre_eV": -4.17, "lower_mark_eV": -5.7, "upper_mark_eV": -1.4}}, "states_at_the_fermi_level_per_eV_per_atom": 0.65, "mean_states_per_eV_per_atom_in_ranges_from_the_fermi_level": {"−1.5 to 0 eV": 1.25, "−0.3 to 0 eV": 0.9, "0 to 0.3 eV": 0.32, "0 to 1.5 eV": 0.29}, "shares_at_the_fermi_level_percent": {"Pd 4d": 76, "Sn 5p": 6, "Sn 5s": 4, "Ga 4s": 3, "Ga 4p": 2, "the rest": 9}, "states_at_the_fermi_level_per_eV_per_atom_of_its_element": {"Pd 4d": 0.66, "Ga 4s": 0.2, "Ga 4p": 0.17, "Sn 5s": 0.15, "Sn 5p": 0.22}}, "structure": {"cell": {"a": 3.977, "c": 11.815}, "sites": [["Pd", "1a", 0, 0, 0], ["Pd", "2e", 0, 0.5, 0.5], ["Pd", "2g", 0, 0, 0.3302], ["Pd", "4i", 0, 0.5, 0.1591], ["Ga", "1c", 0.5, 0.5, 0], ["Sn", "2h", 0.5, 0.5, 0.328]], "relaxed_in": "r²SCAN", "starting_structure": "a calculated one from the Alexandria database"}, "ground_state": {"method": "r²SCAN", "program": "our DFT code", "energy_above_hull_meV_per_atom": 26, "magnetic_order": "none"}, "notes_on_the_results": {"notes": ["Within 1.5 eV of the Fermi level the density of states, per eV and atom and averaged over about 0.1 eV, is highest (1.87) at the lower end of that range. Within 1.5 eV of the Fermi level it is lowest (0.054) at +0.45 eV."]}, "run_times": {"this_property": ["Our DFT code, r²SCAN single point with density of states (12 atoms, 243 k-points, 1,734-point k-mesh for the density of states): 22 s on 16 vCPUs (AMD EPYC)."]}}